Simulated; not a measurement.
{"formula": "PtCu4", "space_group": "I4/m", "property": "surface energy and work function", "of": {"face": "(1 2 1)", "termination": "PtCu4, with PtCu4 at 2.12 Å beneath it as cut"}, "method": {"name": "r²SCAN on a slab", "program": "dft", "known_error": "In our r²SCAN tests, work functions were 0.2 eV too low on average and up to 0.7 (37 faces of 16 crystals), and five elements' mean surface energies within 21% of measurement; compounds' are untested."}, "notes": ["The surface stress is rough: in our test on one face of a metal, it went from 0.8 to 1.9 N/m with the mesh and the thickness.", "The cut breaks 30.9 Cu–Cu (2.52 to 2.64 Å) and 20.6 Pt–Cu (2.59 to 2.61 Å) bonds per nm², for the two new faces together.", "The slab is bare and stoichiometric. A learned potential (PET-OMat) chose its cut and starting positions, from which r²SCAN relaxed it. A reconstruction may have been missed, and no other thickness was tried.", "The values leave out spin–orbit coupling."], "structure": {"cell": {"a": 5.759, "c": 3.716}, "sites": [["Pt", "2a", 0, 0, 0], ["Cu", "8h", 0.1967, 0.4042, 0]], "relaxed_in": "r²SCAN", "starting_structure": "a calculated one from the Alexandria database", "slab": {"atoms": 30, "thickness_A": 12.7, "surface_cell": {"a": 4.48, "b": 6.85, "gamma": 108.4}}}, "values": {"surface_energy_J_per_m2": 1.54, "work_function_eV": 4.98, "tensile_surface_stress_averaged_over_directions_N_per_m": 2.3, "outer_atoms_move_out_from_slab_middle_A": {"Cu": -0.03, "Pt": -0.02}}, "ground_state": {"method": "r²SCAN", "program": "dft", "energy_above_hull_meV_per_atom": 20, "magnetic_order": "none"}, "run_times": {"this_property": ["The learned potential PET-OMat, first guess at the structure, which DFT may not use (5 atoms): 8 s on 4 vCPUs (AMD EPYC).", "The learned potential PET-OMat, screening and relaxations of candidate slabs, 3 runs (at most 112 atoms): from 23 s (1 face) to 86 s (15 faces) on 16 vCPUs (Intel Xeon), summing to 2.2 min.", "r²SCAN relaxation in a fixed cell, 3 runs (cell with vacuum, 4 steps): from 19 s (20 atoms, 100 k-points) to 52 s (25 atoms, 81 k-points) on 16 vCPUs (AMD EPYC), summing to 1.7 min.", "r²SCAN single point, 3 runs (cell with vacuum): from 44 s (25 atoms, 169 k-points) to 50 s (20 atoms, 225 k-points) on 16 vCPUs, summing to 2.4 min.", "r²SCAN single point, 3 runs (5 atoms): from 53 s (3,224 k-points) to 3.1 min (3,549 k-points) on 4 vCPUs, summing to 7.0 min.", "Together these used 2.2 vCPU-hours.", "These runs were for 3 cuts of its faces together."]}}